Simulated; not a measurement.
{"formula": "NbRhSn", "space_group": "F-43m", "property": "lattice thermal conductivity", "of": {"temperature_K": 600}, "method": {"name": "the phonons' Boltzmann equation with three-phonon, four-phonon and isotope scattering, and wave-like tunnelling between branches, on forces from r²SCAN", "program": "Our DFT code, phono3py 4.13 and FourPhonon 1.3, with our own scripts for the force constants", "known_error": "In our test of r²SCAN near 300 K on 44 crystals that are bonded in three dimensions, it lay typically 13% above single crystals' measured values and 50% above polycrystals', and one in ten was off by a factor of 2."}, "notes": ["The crystal is taken as perfectly ordered, and any mixing of its elements on one kind of site, as in a solid solution, would usually lower the conductivity, and greatly if their masses differ widely.", "The conductivity is a mean over directions, for the perfect lattice as it is at 0 K, whether or not that survives to this temperature.", "The force constants were fitted to the forces in 78 randomly displaced supercells, with Born charges found by perturbation theory in our DFT code with r²SCAN.", "The strongest bonds set the cubic forces' share, which says little of a loosely held atom.", "The carriers' medians are weighted by the heat that each mode carries, and that of the free path needn't be the product of the other two. These medians follow whichever modes still carry the heat, so more scattering can raise them.", "Branches are counted from the lowest at each wavevector.", "The phonons' mesh has 4,913 wavevectors, and a listed mode's share of the heat is that of all its equivalent wavevectors together. The modes nearest Γ also stand for the longer waves that the mesh misses, so their shares, and those of the lowest frequencies, depend on the mesh.", "Tunnelling between branches is in the conductivity, and is left out of the shares of the heat and of the medians.", "The grains' walls are taken to scatter every phonon.", "Wavevectors q are in the reciprocal axes of the conventional cell.", "The values leave out spin–orbit coupling.", "The remaining notes are on the crystal's structure and ground state.", "In an intermetallic compound, boride, carbide or silicide of a transition metal, the gap in r²SCAN can be too wide as well as too narrow."], "caution": "The crystal's structure or ground state is in some doubt; see the notes after the results.", "structure": {"cell": {"a": 6.165}, "sites": [["Nb", "4a", 0, 0, 0], ["Rh", "4c", 0.25, 0.25, 0.25], ["Sn", "4b", 0.5, 0.5, 0.5]], "relaxed_in": "r²SCAN", "starting_structure": "a calculated one from the Open Quantum Materials Database"}, "values": {"conductivity_W_per_m_K": 8.6, "isotopically_pure_conductivity_W_per_m_K": 8.7, "conductivity_in_100_nm_grains_W_per_m_K": 5.6, "frequency_below_which_heat_is_carried_in_100_nm_grains_cm-1": {"50%": 90, "90%": 176}, "percent_of_heat_by_the_lowest_three_branches_in_100_nm_grains": 84, "lattice_thermal_diffusivity_mm2_per_s": 4.1, "isochoric_heat_capacity_MJ_per_m3_K": 2.09, "heat_carriers": {"median_free_path_nm": 33, "median_speed_km_per_s": 2.7, "median_lifetime_ps": 10, "percent_of_heat_capacity_that_carries_half_the_heat": 2.0}, "frequency_below_which_heat_is_carried_cm-1": {"50%": 73, "90%": 166}, "percent_of_heat_by_frequency_cm-1": {"0 to 20": 9, "20 to 40": 17, "40 to 60": 17, "60 to 80": 14, "80 to 100": 14, "100 to 120": 10, "120 to 140": 7, "140 to 160": 3, "160 to 180": 5, "180 to 200": 3, "over 200": 2}, "percent_of_heat_by_branch": {"1": 23, "2": 28, "3": 38, "4": 5, "5": 2, "6": 2, "7 to 9": 2}, "modes_that_carry_the_most_heat": [{"branch": 3, "at": "q = (1/17, 1/17, 1/17)", "equivalent_wavevectors": 8, "frequency_cm-1": 30, "speed_km_per_s": 5.4, "lifetime_ps": 81, "percent_of_heat": 5.8}, {"branch": 3, "at": "q = (3/17, 1/17, 1/17)", "equivalent_wavevectors": 24, "frequency_cm-1": 57, "speed_km_per_s": 5.2, "lifetime_ps": 28, "percent_of_heat": 3.9}, {"branch": 2, "at": "q = (1/17, 1/17, 1/17)", "equivalent_wavevectors": 8, "frequency_cm-1": 15, "speed_km_per_s": 2.8, "lifetime_ps": 170, "percent_of_heat": 3.3}, {"branch": 1, "at": "q = (1/17, 1/17, 1/17)", "equivalent_wavevectors": 8, "frequency_cm-1": 15, "speed_km_per_s": 2.8, "lifetime_ps": 170, "percent_of_heat": 3.3}, {"branch": 3, "at": "q = (2/17, 0, 0)", "equivalent_wavevectors": 6, "frequency_cm-1": 34, "speed_km_per_s": 5.3, "lifetime_ps": 57, "percent_of_heat": 2.8}, {"branch": 3, "at": "q = (2/17, 2/17, 0)", "equivalent_wavevectors": 12, "frequency_cm-1": 49, "speed_km_per_s": 5.2, "lifetime_ps": 32, "percent_of_heat": 2.5}, {"branch": 1, "at": "q = (3/17, 1/17, 1/17)", "equivalent_wavevectors": 24, "frequency_cm-1": 29, "speed_km_per_s": 2.8, "lifetime_ps": 36, "percent_of_heat": 1.4}, {"branch": 2, "at": "q = (3/17, 1/17, 1/17)", "equivalent_wavevectors": 24, "frequency_cm-1": 30, "speed_km_per_s": 2.8, "lifetime_ps": 36, "percent_of_heat": 1.4}], "heat_capacity_weighted_anharmonic_linewidth_percent_of_frequency": 1.0, "cubic_forces_at_classical_thermal_displacements_percent_of_harmonic": 18, "four_phonon_percent_of_heat_carrying_phonons_scattering": 7, "tunnelling_percent_of_conductivity": 1}, "ground_state": {"method": "r²SCAN", "program": "our DFT code", "energy_above_hull_meV_per_atom": 0, "magnetic_order": "none"}, "repeats": [{"of": "the phonons' Boltzmann equation", "report": ["Lattice thermal conductivity at 600 K: 8.78 W/(m K), as a mean over directions. phono3py solved the phonons' Boltzmann equation with three-phonon and isotope scattering, and FourPhonon's rates of four-phonon scattering. The force constants were fitted to the forces of VASP's r²SCAN in 74 randomly displaced supercells, with Born charges found by perturbation theory in our DFT code with r²SCAN. VASP repeated the displaced supercells, on our DFT code's structure, and its restoring forces differ by 0.3%. The whole fit was made again, to its forces alone. Of VASP's pairs of runs, 2 failed, and are left out.", "The heat capacity is 2.09 MJ/(m³ K). In displacements as large as classical thermal motion's, the cubic forces are 18% of the harmonic ones. The strongest bonds set that figure, which says little of a loosely held atom. Over all the modes, most of which carry little heat, the phonons' widths are on average 1.0% of their frequencies. Four-phonon collisions make 7% of the scattering of those that carry the heat.", "Half of the heat is carried by phonons below 72 cm⁻¹, and nine tenths below 164, in a spectrum that reaches 262. Half is carried by free paths of over 35 nm, in modes that hold 1.9% of the heat capacity. Half is carried by phonons that are faster than 2.7 km/s, and half by those that live longer than 11 ps. These medians follow whichever modes still carry the heat, so more scattering can raise them.", "It would be 9% higher without four-phonon scattering, 1% higher with one isotope of each element, and 2% lower by relaxation times, which treat every collision as resisting the flow. Tunnelling between modes gives 1% of it, or 0.10 W/(m K), which is left out of the shares of the heat above. Our own correction for the longest sound waves, which phono3py's mesh samples poorly, gives 9% of it. In grains of 100 nm, whose walls scatter every phonon, it is 5.64 W/(m K), or 64% as much.", "Any Born charges are our DFT code's, and the same programs solved the Boltzmann equation for both."], "run_times": {"this_calculation": ["phono3py and FourPhonon, phonon Boltzmann transport with three-phonon scattering and randomly sampled four-phonon processes, after a fit of force constants to given forces (3 atoms, 4,913 three-phonon q-points): 73 s on 16 vCPUs (Intel Xeon)."]}}], "notes_on_the_results": {"notes": ["The conductivity would be 9% higher without four-phonon scattering, and 2% lower in the relaxation-time approximation.", "Our own correction for the longest sound waves, which phono3py's mesh samples poorly, gives 9% of the conductivity.", "By the fitted force constants, the lowest optical mode at Γ is 187 cm⁻¹, with 52% of its kinetic energy on Nb and 48% on Sn; and the lowest mode of the waves that double the cell, at X, is 101 cm⁻¹, moving the atoms mostly across the wavevector, with 59% of its kinetic energy on Sn, 31% on Rh and 11% on Nb. A mode can be low because its atoms are heavy, so these shares needn't show which atom is held most loosely.", "A separate calculation of its harmonic spectrum, by frozen waves, found no imaginary mode at its own wavevectors.", "The remaining notes are on the crystal's structure and ground state.", "Learned potentials relaxed some other structures of this formula and put them higher, and DFT didn't calculate them, so one may still be lower."]}, "run_times": {"this_property": ["Our DFT code, r²SCAN single point, 76 runs: from 15 s (24 atoms, 12 k-points) to 36 s (27 atoms, 18 k-points) on 4 vCPUs (AMD EPYC), summing to 30 min.", "Our DFT code, r²SCAN single point, 6 runs (30 atoms): from 11 s (18 k-points) to 24 s (36 k-points) on 16 vCPUs (AMD EPYC), summing to 98 s.", "Our DFT code, r²SCAN DFPT permittivity and Born charges with their ground state (3 atoms, 7×7×7 k-mesh, further k-points of its own for the field's response): 12 s on 4 vCPUs (AMD EPYC).", "phono3py and FourPhonon, phonon Boltzmann transport with three-phonon scattering and randomly sampled four-phonon processes, after a fit of force constants to given forces (3 atoms, 4,913 three-phonon q-points): 74 s on 16 vCPUs (AMD EPYC)."]}}